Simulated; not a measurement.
{"formula": "Mg3ZnAl12", "space_group": "P4/mmm", "property": "relaxed structure and formation energy", "method": {"name": "r²SCAN", "program": "dft", "known_error": "On alloys and other crystals with few anions or none in our tests, it missed measured formation enthalpies by 0.05 eV per atom and volumes by 1.5% on average. Its competing phases and elements may have used any of our builds. Put on one zero, their energies agreed within 0.13 meV per atom in nine of ten, but about one magnetic run in fifty ended in another state."}, "notes": ["A learned potential took the relaxation's first steps, and DFT finished it. No distortion of lower symmetry was looked for, except any that an order of spins or orbitals brings, so the crystal may be unstable against one.", "The hull is built from a list of measured and predicted phases of these elements, in the same method. Most of those were relaxed by a learned potential and then loosely by DFT, which in a few left the potential's cell as it was.", "The states at the Fermi level are averaged over about 0.1 eV.", "A label such as Mg1 counts that element's sites, in the structure's order.", "The formation energy is relative to hcp Mg, hcp Zn and fcc Al.", "Our list of phases has no other structure of this formula, so none was compared."], "values": {"formation_energy_eV_per_atom": 0.023, "energy_above_hull_meV_per_atom": 44, "cohesive_energy_eV_per_atom": 3.08, "band_gap_eV": 0.0, "states_at_fermi_level_per_eV_per_atom": 0.36, "unenhanced_sommerfeld_coefficient_mJ_per_K2_per_mol_of_atoms": 0.86, "density_g_per_cm3": 2.84, "volume_Å3_per_atom": 16.89, "magnetic_order": "none", "dimensions_of_bonding": 3, "is_polar": false, "nearest_neighbours_Å": {"Al–Al": 2.82, "Zn–Al": 2.82, "Mg–Al": 2.88}, "neighbours": {"Mg1 and Mg2": "12 Al at 2.88 to 2.91 Å [cuboctahedron]", "Zn": "12 Al (8 at 2.82 and 4 at 2.88 Å) [cuboctahedron]", "Al1, Al3 and Al4": "4 Mg at 2.88 to 2.90 Å and 8 Al at 2.88 to 2.91 Å [cuboctahedron]", "Al2": "8 Al at 2.82 Å and 4 Zn at 2.88 Å [cuboctahedron]", "Al5": "2 Zn at 2.82 Å, 8 Al (2 at 2.82, 4 at 2.88 and 2 at 2.90 Å) and 2 Mg at 2.91 Å [cuboctahedron]"}, "lowest_mixture_of_other_formulas": [{"formula": "MgAl2", "space_group": "P6_3/mmc", "share_of_atoms": 0.469, "formation_energy_eV_per_atom": -0.012, "structure_is_from": "the Materials Project"}, {"formula": "Al", "share_of_atoms": 0.438}, {"formula": "MgZn2", "space_group": "P6_3/mmc", "share_of_atoms": 0.094, "formation_energy_eV_per_atom": -0.165, "structure_is_from": "the Materials Project"}], "energy_above_that_mixture_meV_per_atom": 44}, "structure": {"cell": {"a": 4.07, "c": 16.312}, "sites": [["Mg", "1a", 0, 0, 0], ["Mg", "2g", 0, 0, 0.2529], ["Zn", "1b", 0, 0, 0.5], ["Al", "1c", 0.5, 0.5, 0], ["Al", "1d", 0.5, 0.5, 0.5], ["Al", "2h", 0.5, 0.5, 0.2538], ["Al", "4i", 0, 0.5, 0.1266], ["Al", "4i", 0, 0.5, 0.3803]], "relaxed_in": "r²SCAN", "before_relaxation": {"source": "a calculated one from the Alexandria database", "space_group": "P4/mmm", "cell": {"a": 4.162, "c": 16.068}, "sites": [["Mg", "1a", 0, 0, 0], ["Mg", "2g", 0, 0, 0.2536], ["Zn", "1b", 0, 0, 0.5], ["Al", "1c", 0.5, 0.5, 0], ["Al", "1d", 0.5, 0.5, 0.5], ["Al", "2h", 0.5, 0.5, 0.2546], ["Al", "4i", 0, 0.5, 0.1263], ["Al", "4i", 0, 0.5, 0.3814]]}}, "notes_on_the_results": {"notes": ["No moments survive from a start with parallel spins."]}, "run_times": {"relaxation_and_ground_state": ["The learned potential PET-MAD, first guess at the structure, which DFT may not use (16 atoms): 11 s on 4 vCPUs (Intel Xeon).", "r²SCAN single point, 3 runs (16 atoms): from 10 s (144 k-points, light settings) to 18 s (144 k-points, spin-polarised, light settings) on 4 vCPUs (AMD EPYC), summing to 43 s.", "r²SCAN single point (16 atoms, 768 k-points): 10 s on 16 vCPUs (AMD EPYC).", "r²SCAN relaxation, 2 runs (16 atoms, 5 steps): 9 s (243 k-points) and 16 s (768 k-points) on 16 vCPUs (AMD EPYC).", "r²SCAN single point with band energies (16 atoms, 196 k-points, bands at 103 k-points): 7 s on 16 vCPUs (AMD EPYC).", "Together these used 15 vCPU-minutes."]}}